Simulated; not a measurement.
{"formula": "MnB4", "space_group": "Pnnm", "property": "optical response and colour of a metal", "method": {"name": "r²SCAN", "program": "dft", "known_error": "In our tests on 21 metals, its reflectance near 633 nm missed the measured one by 4 percentage points in the median, but by 19 to 28 in copper, TiN and AuAl₂, and in an earlier test by 38 in VN."}, "notes": ["The spectrum is that of independent particles, without local fields or spin–orbit coupling. The free electrons' damping isn't calculated, but taken as 0.1 eV. The transitions between bands are smeared by 0.1 eV, and their lifetimes, which would smooth peaks and dips, are left out.", "A reflectance is a flat surface's at normal incidence, and the colour is that of its mirror reflection in daylight. They and ε are means over polarisations. The film is free-standing and has that mean ε, and the sunlight is AM1.5G. The sphere is far smaller than the wavelength, and a value for a range is a mean over photon energy.", "These are the figures of the magnetic order that is given, and can change much with that order. The plasma energy and colour can be far off if the moments are false.", "The lowest plasmon is taken as the first energy at which ε₁ rises through zero with an ε₂ under 2, or under 5 if that zero is sharp.", "The remaining notes are on the crystal's structure and ground state.", "r²SCAN can give a metal moments that are too large, or that the real one lacks, and can choose the wrong order."], "values": {"unscreened_plasma_energy_of_free_electrons_eV": 2.48, "least_unscreened_plasma_energy_over_polarisations_eV": 1.48, "polarisation_of_plasmon_and_onset": "along b", "lowest_plasmon_eV": null, "interband_onset_eV": null, "reflectance_percent": {"450 nm": 42, "550 nm": 43, "633 nm": 44, "650 nm": 43}, "permittivity_at_633_nm": {"ε1": 16, "ε2": 13}, "interband_ε2": {"0.5 eV": 11, "0.75 eV": 14, "1 eV": 15, "1.25 eV": 15, "1.5 eV": 10, "2 eV": 13, "3 eV": 17, "5 eV": 12}, "colour_CIELAB": {"L*": 72, "a*": 1, "b*": 0, "C*": 1}, "sunlight_absorbed_by_an_opaque_piece_percent": 57, "daylight_through_a_10_nm_film_percent": 27, "width_of_hyperbolic_range_eV": 0.02, "absorption_of_a_small_sphere_in_water_um2_per_um3": {"400 to 700 nm": 7.9, "700 to 1350 nm": 4.1}, "mean_interband_ε2_from_800_to_2500_nm": 13}, "structure": {"cell": {"a": 4.594, "b": 5.336, "c": 2.938}, "sites": [["Mn", "2a", 0, 0, 0], ["B", "4g", 0.1665, 0.3691, 0], ["B", "4g", 0.2345, 0.6835, 0]], "relaxed_in": "r²SCAN", "starting_structure": "a calculated one from the Materials Project"}, "ground_state": {"method": "r²SCAN", "program": "dft", "energy_above_hull_meV_per_atom": 0, "magnetic_order": "antiferromagnetic"}, "notes_on_the_results": {"notes": ["The free electrons' plasma energy is 2.48 eV (2.7 along a, 3.0 along b and 1.5 along c). The plasmon is given for light polarised along b, where the crystal conducts best. That polarisation's ε₁ first rises through zero at 0.60 eV, but with an ε₂ of 19 that is too damped to count as a plasmon. That polarisation has no plasmon up to 24 eV.", "Up to 8 eV, the mean ε₂ of the transitions between bands has local peaks of 15 at 1.0 eV and 17 at 3.0 eV. For light polarised along b, the ε₂ of the transitions between bands is already over 1 at 0.3 eV, the lowest energy that is looked at, so no onset is given.", "At 633 nm, depending on the polarisation, it reflects 39% along a, 48% along b and 44% along c, a contrast of 10 points by the unrounded values.", "Between 0.5 and 5 eV, a small sphere of it in water absorbs with its most prominent peak at 1.33 eV, where its cross-section for each volume is 5.1 μm² per μm³ and ε is 8.6 + 12i for the polarisation that absorbs most. By 5 eV that cross-section has risen further, to 32. The sphere's plasmon needs ε₁ near −3.5 and a small ε₂.", "From 4.99 eV to 8 eV, the highest that is looked at, ε₁ is negative for one polarisation and positive for another, and that is the widest of several such stretches. But to count as hyperbolic it has to be larger in size than ε₂ in both, and no such range is 0.05 eV wide. Within that stretch it comes nearest at 6.72 eV, where ε is 1.3 + 7.6i along a, −2.4 + 8.2i along b and 3.8 + 8.4i along c."]}, "run_times": {"this_property": ["r²SCAN single point with independent-particle optics (10 atoms, 1,232 k-points, 38 empty bands, spin-polarised): 13 min on 16 vCPUs (Intel Xeon)."]}}